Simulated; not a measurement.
{"formula": "Tl3PbIn3Br8", "space_group": "R-3m", "property": "band gap", "method": {"name": "HSE06, without phonons or spin–orbit coupling, but for the values that name the coupling", "program": "dft", "known_error": "In our tests on 150 semiconductors to which it gave 1 to 4 eV, HSE06 missed the measured gap by 0.3 eV on average, and was up to about 1 eV too narrow in ionic ones."}, "notes": ["The change that spin–orbit coupling makes to the gap is from HSE06 made self-consistent with it.", "In our tests on five halides of Tl or Pb, HSE06's gap with the coupling was 0.4 to 1.0 eV narrower than the measured one."], "values": {"band_gap_eV": 2.19, "gap_type": "direct", "valence_top_at": "Γ", "conduction_bottom_at": "Γ", "least_direct_gap_eV": 2.19, "band_gap_with_spin_orbit_eV": 2.06, "least_direct_gap_with_spin_orbit_eV": 2.06}, "structure": {"cell": {"a": 9.26, "c": 22.836}, "sites": [["Tl", "9d", 0.5, 0, 0.5], ["Pb", "3a", 0, 0, 0], ["In", "9e", 0.5, 0, 0], ["Br", "6c", 0, 0, 0.2508], ["Br", "18h", 0.1555, 0.8445, 0.077]], "relaxed_in": "r²SCAN+rVV10", "starting_structure": "a calculated one from the Alexandria database"}, "ground_state": {"method": "r²SCAN+rVV10", "program": "dft", "energy_above_hull_meV_per_atom": 68, "band_gap_eV": 1.79, "band_gap_with_spin_orbit_eV": 1.66, "magnetic_order": "none"}, "run_times": {"this_property": ["HSE06 single point, 2 runs (15 atoms): 20 s (9 k-points) and 28 s (16 k-points) on 16 vCPUs (Intel Xeon).", "HSE06+SOC single point (15 atoms, 9 k-points): 47 s on 16 vCPUs (Intel Xeon).", "Together these used 25 vCPU-minutes."]}}